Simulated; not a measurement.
{"material": "YMg2Cu9", "space_group": "P6_3/mmc (194)", "method": "Plane-wave PAW DFT in our DFT code, on a perfect, fully ordered crystal, which may really be disordered, or stable only at another pressure or temperature. The main method, r²SCAN, relaxed it at 0 K within its space group, and searched its primitive cell for a lower electronic or magnetic state. Its Fermi surface is in r²SCAN, PBEsol, LAK (the meta-GGA of Lebeda, Aschebrock and Kümmel), HSE06 and r²SCAN with spin–orbit coupling, all from that structure and any moments, with no further search. Spin–orbit coupling is left out unless it's named. The interpolated bands were cut into sheets at a row of energies, for a thermal mean at 295 K, and Chambers's formula was summed over the electrons' semiclassical orbits on them, without magnetic breakdown. Except in any section on phonons, the scattering isn't calculated. Every state is assumed to have either the same mean free path λ or the same relaxation time, whose size then cancels from the weak-field Hall coefficient. In r²SCAN, PBEsol, LAK, HSE06 and r²SCAN with spin–orbit coupling the sheets are the program's coarser ones, since the run with the usual ones failed. The Hall tensors for assumed scattering in r²SCAN, PBEsol, LAK and HSE06, at 295 K, and any bands' parts of them, come instead from further runs, in which our own code summed the weak-field limit of Chambers's formula over the sheets' triangles, with no orbits. Those sheets were cut at the usual accuracy.", "definitions": "The Hall tensor R is that of E = (R B) × J, and is negative for electrons. Its mean is a third of its trace. The Hall density is 1/|eR|, from that mean, and counts the carriers only for a single round pocket. ρλ is the resistivity times an equal path, and its mean is that of the mean conductivity. The Hall mobility is the size of the mean R over the mean resistivity, so in an anisotropic metal it mixes directions. It's left out where the anisotropy is extreme, or puts it above the mobility for every choice of axes. The ballistic conductance is per area of the named plane. x lies along a, y in the plane of a and b, and z at right angles to both.", "tests": "Our tests, as shares of a Hall tensor's largest component (or of 0.5e-10 m³/C, if that is more), for assumed scattering: in the main method, finer meshes and sheets moved about 4,000 metals' tensors at 0 K by a median 0.3%, about one in 100 by over 10%, and the worst by 56%. Our own sum over the triangles stands in for the orbits where the usual sheets failed, where ρλ differs over tenfold between directions, or where the tensors at 0 and 295 K lie very far apart. In PBEsol, VASP with BoltzTraP2 repeated 131 cells of up to 8 atoms within a median 2.5% for equal paths and 5% for equal times, though a tenth were over about 20% off, and the worst 73%. The finer settings moved the mean transverse magnetoresistance at 100 T nm by a median 0.3% of itself and up to 20%, where it's over 0.001%. HSE06's k-mesh is twice as coarse as the others', and neither it nor the phonons' meshes were tested.", "lab_check": "Our Hall coefficients missed their lab check, which was fixed beforehand for equal paths. In 15 nonmagnetic compounds at room temperature, two of them silicides and none an aluminide, the main method's differed from the measured ones by a median 59%, with one sign wrong, and 5 of 14 elements' signs were wrong too. For equal times the compounds' differed by 57%, with no sign wrong. With the phonons' own scattering they differed by 39%, with no sign wrong, in the 14 that gave a value. Most of the measurements are of films or were read off figures, and three doubtful ones were left out. Other studies of three of our worst misses, which we looked for only afterwards, differ from those used by up to tenfold and lie nearer to ours, so these figures may overstate our errors up to twofold.", "doubts": ["Some of these results are doubtful; see the notes after them."], "with_the_phonons'_scattering": "Its phonons weren't calculated, so its stability is unchecked too.", "Hall_coefficient_at_295_K_for_assumed_scattering_1e-10_m3_C": {"r²SCAN": {"equal_mean_free_paths": {"field along a": 2.16, "field along c": -1.98, "mean": 0.777}, "equal_relaxation_times": {"field along a": 2.66, "field along c": -1.64, "mean": 1.23}}, "PBEsol": {"equal_mean_free_paths": {"field along a": 2.31, "field along c": -1.17, "mean": 1.15}, "equal_relaxation_times": {"field along a": 3.24, "field along c": -0.353, "mean": 2.04}}, "LAK": {"equal_mean_free_paths": {"field along a": 2.2, "field along c": -3.19, "mean": 0.4}, "equal_relaxation_times": {"field along a": 2.58, "field along c": -2.36, "mean": 0.931}}, "HSE06": {"equal_mean_free_paths": {"field along a": 1.04, "field along c": 0.226, "mean": 0.771}, "equal_relaxation_times": {"field along a": 0.68, "field along c": -1.27, "mean": 0.029}}, "r²SCAN with spin–orbit coupling": {"equal_mean_free_paths": {"field along a": 2.31, "field along c": -2.22, "mean": 0.796}, "equal_relaxation_times": {"field along a": 2.62, "field along c": -1.67, "mean": 1.19}}}, "its_mean_for_equal_paths": {"sign": "All 5 methods with a value have it positive, though they share that assumption.", "range_across_methods_1e-10_m3_C": 0.75, "as_percent_of_their_mean_size": 96.0}, "from_that_mean": {"r²SCAN": {"sign": "as of holes", "Hall_density_1e22_per_cm3": 8.03, "Hall_density_per_atom": 1.14, "Hall_mobility_for_each_nm_of_path_cm2_V_s": 0.593}, "PBEsol": {"sign": "as of holes", "Hall_density_1e22_per_cm3": 5.41, "Hall_density_per_atom": 0.771, "Hall_mobility_for_each_nm_of_path_cm2_V_s": 0.87}, "LAK": {"sign": "as of holes", "Hall_density_1e22_per_cm3": 15.6, "Hall_density_per_atom": 2.22, "Hall_mobility_for_each_nm_of_path_cm2_V_s": 0.307}, "HSE06": {"sign": "as of holes", "Hall_density_1e22_per_cm3": 8.09, "Hall_density_per_atom": 1.15, "Hall_mobility_for_each_nm_of_path_cm2_V_s": 0.569}, "r²SCAN with spin–orbit coupling": {"sign": "as of holes", "Hall_density_1e22_per_cm3": 7.84, "Hall_density_per_atom": 1.12, "Hall_mobility_for_each_nm_of_path_cm2_V_s": 0.602}}, "by_band_in_r²SCAN_for_equal_paths": {"about": "The bands near the Fermi level, upwards in energy, but for those with next to no part. Two that a screw axis sticks together on a face of the zone count as one.", "bands": [{"percent_of_the_conductivity": 52.3, "part_of_the_mean_Hall_coefficient_1e-10_m3_C": 9.22}, {"percent_of_the_conductivity": 47.6, "part_of_the_mean_Hall_coefficient_1e-10_m3_C": -8.39}, {"percent_of_the_conductivity": 0.1, "part_of_the_mean_Hall_coefficient_1e-10_m3_C": -0.049}]}, "magnetoresistance": {"about": "The rise of the resistivity in a field, in % and to no finer than 0.001, for equal paths. It depends only on the field times the path. A mean is over fields and currents along x, y and z. These values have no lab check.", "transverse_mean": {"r²SCAN": {"100 T nm": 11.0, "1000 T nm": 180.0}, "PBEsol": {"100 T nm": 11.0, "1000 T nm": 180.0}, "LAK": {"100 T nm": 11.0, "1000 T nm": 180.0}, "HSE06": {"100 T nm": 10.0, "1000 T nm": 170.0}, "r²SCAN with spin–orbit coupling": {"100 T nm": 11.0, "1000 T nm": 180.0}}, "longitudinal_mean": {"r²SCAN": {"100 T nm": 5.3, "1000 T nm": 58.0}, "PBEsol": {"100 T nm": 5.1, "1000 T nm": 55.0}, "LAK": {"100 T nm": 5.1, "1000 T nm": 55.0}, "HSE06": {"100 T nm": 5.1, "1000 T nm": 53.0}, "r²SCAN with spin–orbit coupling": {"100 T nm": 5.1, "1000 T nm": 51.0}}, "in_r²SCAN_at_100_T_nm": {"field along x": {"current along x": 6.4, "current along y": 13.0, "current along z": 8.6}, "field along y": {"current along x": 12.0, "current along y": 7.0, "current along z": 8.8}, "field along z": {"current along x": 10.0, "current along y": 10.0, "current along z": 2.5}}}, "Fermi_surface": {"r²SCAN": {"rho_lambda_1e-16_ohm_m2": {"along a": 19.9, "along c": 7.81, "mean": 13.1}, "mean_speed_1e5_m_s": 5.76, "ballistic_conductance_1e15_S_m2": {"(0001)": 0.766, "(10-10)": 0.424, "(11-20)": 0.436, "(10-11)": 0.463}}, "PBEsol": {"rho_lambda_1e-16_ohm_m2": {"along a": 19.8, "along c": 7.97, "mean": 13.3}, "mean_speed_1e5_m_s": 5.39, "ballistic_conductance_1e15_S_m2": {"(0001)": 0.751, "(10-10)": 0.422, "(11-20)": 0.435, "(10-11)": 0.461}}, "LAK": {"rho_lambda_1e-16_ohm_m2": {"along a": 19.8, "along c": 7.79, "mean": 13.1}, "mean_speed_1e5_m_s": 5.79, "ballistic_conductance_1e15_S_m2": {"(0001)": 0.767, "(10-10)": 0.426, "(11-20)": 0.439, "(10-11)": 0.465}}, "HSE06": {"rho_lambda_1e-16_ohm_m2": {"along a": 18.0, "along c": 9.06, "mean": 13.6}, "mean_speed_1e5_m_s": 6.9, "ballistic_conductance_1e15_S_m2": {"(0001)": 0.68, "(10-10)": 0.444, "(11-20)": 0.458, "(10-11)": 0.475}}, "r²SCAN with spin–orbit coupling": {"rho_lambda_1e-16_ohm_m2": {"along a": 20.0, "along c": 7.89, "mean": 13.2}, "mean_speed_1e5_m_s": 5.73, "ballistic_conductance_1e15_S_m2": {"(0001)": 0.757, "(10-10)": 0.421, "(11-20)": 0.434, "(10-11)": 0.46}}}, "at_0_K": {"Hall_coefficient_1e-10_m3_C": {"r²SCAN": {"equal_mean_free_paths": {"field along a": 2.5, "field along c": -3.03, "mean": 0.66}, "equal_relaxation_times": {"field along a": 3.15, "field along c": -1.1, "mean": 1.73}}}, "largest_change_of_a_component_with_finer_meshes_and_sheets_in_r²SCAN": {"equal_mean_free_paths": {"1e-10_m3_C": 0.037, "percent_of_the_largest_component": 1.2}, "equal_relaxation_times": {"1e-10_m3_C": 0.022, "percent_of_the_largest_component": 0.7}}}, "copper_calculated_likewise": {"Hall_coefficient_at_295_K_1e-10_m3_C": {"with_the_phonons'_scattering": {"r²SCAN": -0.399, "PBEsol": -0.389, "RPBE": -0.477}, "equal_mean_free_paths": {"r²SCAN": -0.357, "PBEsol": -0.358, "LAK": -0.35, "HSE06": -0.375}, "equal_relaxation_times": {"r²SCAN": -0.452, "PBEsol": -0.453, "LAK": -0.444, "HSE06": -0.472}}, "transverse_magnetoresistance_at_100_T_nm_percent": {"r²SCAN": 0.027, "PBEsol": 0.027, "LAK": 0.027, "HSE06": 0.028}}, "structure_in_r²SCAN": {"conventional_cell": {"lengths_A": [4.963, 4.963, 16.0211], "angles_deg": [90.0, 90.0, 120.0]}, "primitive_vectors_A": [[4.963, 0.0, 0.0], [-2.4815, 4.2981, 0.0], [0.0, 0.0, 16.0211]], "fractional_sites": [["Y", 0.3333, 0.6667, 0.25], ["Y", 0.6667, 0.3333, 0.75], ["Mg", 0.3333, 0.6667, 0.0324], ["Mg", 0.6667, 0.3333, 0.5324], ["Mg", 0.6667, 0.3333, 0.9676], ["Mg", 0.3333, 0.6667, 0.4676], ["Cu", 0.0, 0.0, 0.0], ["Cu", 0.0, 0.0, 0.5], ["Cu", 0.0, 0.0, 0.25], ["Cu", 0.0, 0.0, 0.75], ["Cu", 0.3333, 0.6667, 0.75], ["Cu", 0.6667, 0.3333, 0.25], ["Cu", 0.1678, 0.3356, 0.6234], ["Cu", 0.6644, 0.8322, 0.6234], ["Cu", 0.1678, 0.8322, 0.6234], ["Cu", 0.8322, 0.6644, 0.1234], ["Cu", 0.3356, 0.1678, 0.1234], ["Cu", 0.8322, 0.1678, 0.1234], ["Cu", 0.3356, 0.1678, 0.3766], ["Cu", 0.8322, 0.6644, 0.3766], ["Cu", 0.8322, 0.1678, 0.3766], ["Cu", 0.6644, 0.8322, 0.8766], ["Cu", 0.1678, 0.3356, 0.8766], ["Cu", 0.1678, 0.8322, 0.8766]]}, "notes_on_the_results": {"doubts": ["In HSE06 the program warned of a possible lower state, with a gap or unpaired spins, though true metals can get that warning too. None was searched for.", "In r²SCAN its bands' parts of the mean Hall coefficient for equal paths nearly cancel, so unequal scattering could change even its sign.", "In r²SCAN its ρλ differs 2.5-fold between directions, so a polycrystal's Hall coefficient can lie far from this mean.", "In r²SCAN with spin–orbit coupling the run for a better Hall tensor at 295 K gave no value, so it's that of the program's orbits, and may be 10% off or much more.", "In r²SCAN, PBEsol and HSE06 the Hall tensor's terms change sharply with energy, which our row of energies may not resolve, so at 295 K it may be 10% off or more."]}, "run_times": ["r²SCAN relaxation of the crystal, with a search for lower electronic states, in our DFT code (24 atoms): 263 s on 32 vCPUs (Intel Xeon).", "r²SCAN Fermi sheets at 295 K, with their orbits in a magnetic field, in our DFT code, in which at least one calculation stopped for want of memory, 2 runs: 242 to 248 s each on 16 vCPUs (Intel Xeon).", "r²SCAN Fermi sheets at 295 K, with their orbits in a magnetic field, in our DFT code (24 atoms): 246 s on 32 vCPUs (AMD EPYC).", "r²SCAN Fermi sheets at 0 K, with their orbits in a magnetic field, in our DFT code (24 atoms): 335 s on 16 vCPUs (Intel Xeon).", "PBEsol Fermi sheets at 295 K, with their orbits in a magnetic field, in our DFT code, in which at least one calculation stopped for want of memory, 2 runs: 152 to 373 s each on 16 vCPUs (AMD EPYC, Intel Xeon).", "PBEsol Fermi sheets at 295 K, with their orbits in a magnetic field, in our DFT code (24 atoms): 198 s on 32 vCPUs (AMD EPYC).", "LAK Fermi sheets at 295 K, with their orbits in a magnetic field, in our DFT code, in which at least one calculation stopped for want of memory, 2 runs: 255 to 409 s each on 16 vCPUs (Intel Xeon).", "LAK Fermi sheets at 295 K, with their orbits in a magnetic field, in our DFT code (24 atoms): 966 s on 32 vCPUs (Intel Xeon).", "HSE06 Fermi sheets at 295 K, with their orbits in a magnetic field, in our DFT code, in which at least one calculation stopped for want of memory, 2 runs: 318 to 692 s each on 16 vCPUs (Intel Xeon).", "HSE06 Fermi sheets at 295 K, with their orbits in a magnetic field, in our DFT code (24 atoms): 231 s on 32 vCPUs (AMD EPYC).", "r²SCAN with spin–orbit coupling Fermi sheets at 295 K, with their orbits in a magnetic field, in our DFT code, in which at least one calculation stopped for want of memory, 2 runs: 766 to 1,156 s each on 16 vCPUs (Intel Xeon).", "r²SCAN with spin–orbit coupling Fermi sheets at 295 K, with their orbits in a magnetic field, in our DFT code, in which at least one calculation stopped for want of memory: 737 s on 32 vCPUs (AMD EPYC 9755).", "r²SCAN with spin–orbit coupling Fermi sheets at 295 K, with their orbits in a magnetic field, in our DFT code (24 atoms): 561 s on 32 vCPUs (AMD EPYC).", "r²SCAN Fermi sheets at 0 K, with their orbits in a magnetic field, in our DFT code, in which at least one calculation stopped for want of memory: 415 s on 16 vCPUs (Intel Xeon).", "r²SCAN Fermi sheets at 0 K, with their orbits in a magnetic field, in our DFT code (24 atoms): 104 s on 32 vCPUs (AMD EPYC).", "r²SCAN Fermi sheets at 295 K, for the sum over their triangles, in our DFT code, in which at least one calculation stopped for want of memory: 339 s on 16 vCPUs (Intel Xeon).", "r²SCAN Fermi sheets at 295 K, for the sum over their triangles, in our DFT code, in which at least one calculation stopped for want of memory: 137 s on 32 vCPUs (AMD EPYC).", "r²SCAN Fermi sheets at 295 K, for the sum over their triangles, in our DFT code (24 atoms): 2,106 s on 32 vCPUs (AMD EPYC).", "PBEsol Fermi sheets at 295 K, for the sum over their triangles, in our DFT code, in which at least one calculation stopped for want of memory: 157 s on 16 vCPUs (AMD EPYC).", "PBEsol Fermi sheets at 295 K, for the sum over their triangles, in our DFT code, in which at least one calculation stopped for want of memory: 121 s on 32 vCPUs (AMD EPYC).", "PBEsol Fermi sheets at 295 K, for the sum over their triangles, in our DFT code (24 atoms): 1,879 s on 32 vCPUs (AMD EPYC).", "LAK Fermi sheets at 295 K, for the sum over their triangles, in our DFT code, in which at least one calculation stopped for want of memory: 178 s on 16 vCPUs (AMD EPYC).", "LAK Fermi sheets at 295 K, for the sum over their triangles, in our DFT code, in which at least one calculation stopped for want of memory: 82 s on 32 vCPUs (AMD EPYC).", "LAK Fermi sheets at 295 K, for the sum over their triangles, in our DFT code (24 atoms): 3,765 s on 32 vCPUs (Intel Xeon).", "HSE06 Fermi sheets at 295 K, for the sum over their triangles, in our DFT code, in which at least one calculation stopped for want of memory: 603 s on 16 vCPUs (Intel Xeon).", "HSE06 Fermi sheets at 295 K, for the sum over their triangles, in our DFT code, in which at least one calculation stopped for want of memory: 460 s on 32 vCPUs (AMD EPYC).", "HSE06 Fermi sheets at 295 K, for the sum over their triangles, in our DFT code (24 atoms): 5,038 s on 32 vCPUs (AMD EPYC).", "r²SCAN with spin–orbit coupling Fermi sheets at 295 K, for the sum over their triangles, in our DFT code, in which at least one calculation stopped for want of memory: 1,231 s on 16 vCPUs (Intel Xeon).", "r²SCAN with spin–orbit coupling Fermi sheets at 295 K, for the sum over their triangles, in our DFT code, in which at least one calculation stopped for want of memory, 2 runs: 343 to 669 s each on 32 vCPUs (AMD EPYC)."]}